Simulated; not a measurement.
{"material": "SrCu2Si2", "space_group": "I4/mmm (139)", "method": "Plane-wave PAW DFT in our DFT code, on a perfect, fully ordered crystal, which may really be disordered, or stable only at another pressure or temperature. The main method, r²SCAN, relaxed it at 0 K within its space group, and searched its primitive cell for a lower electronic or magnetic state. Its Fermi surface is in r²SCAN, PBEsol, LAK (the meta-GGA of Lebeda, Aschebrock and Kümmel), HSE06 and r²SCAN with spin–orbit coupling, all from that structure and any moments, with no further search. Spin–orbit coupling is left out unless it's named. The interpolated bands were cut into sheets at a row of energies, for a thermal mean at 295 K, and Chambers's formula was summed over the electrons' semiclassical orbits on them, without magnetic breakdown. Except in any section on phonons, the scattering isn't calculated. Every state is assumed to have either the same mean free path λ or the same relaxation time, whose size then cancels from the weak-field Hall coefficient.", "definitions": "The Hall tensor R is that of E = (R B) × J, and is negative for electrons. Its mean is a third of its trace. The Hall density is 1/|eR|, from that mean, and counts the carriers only for a single round pocket. ρλ is the resistivity times an equal path, and its mean is that of the mean conductivity. The Hall mobility is the size of the mean R over the mean resistivity, so in an anisotropic metal it mixes directions. It's left out where the anisotropy is extreme, or puts it above the mobility for every choice of axes. The ballistic conductance is per area of the named plane. x lies along a, y in the plane of a and b, and z at right angles to both.", "tests": "Our tests, as shares of a Hall tensor's largest component (or of 0.5e-10 m³/C, if that is more), for assumed scattering: in the main method, finer meshes and sheets moved about 4,000 metals' tensors at 0 K by a median 0.3%, about one in 100 by over 10%, and the worst by 56%. Our own sum over the triangles stands in for the orbits where the usual sheets failed, where ρλ differs over tenfold between directions, or where the tensors at 0 and 295 K lie very far apart. In PBEsol, VASP with BoltzTraP2 repeated 131 cells of up to 8 atoms within a median 2.5% for equal paths and 5% for equal times, though a tenth were over about 20% off, and the worst 73%. The finer settings moved the mean transverse magnetoresistance at 100 T nm by a median 0.3% of itself and up to 20%, where it's over 0.001%. HSE06's k-mesh is twice as coarse as the others', and neither it nor the phonons' meshes were tested.", "lab_check": "Our Hall coefficients missed their lab check, which was fixed beforehand for equal paths. In 15 nonmagnetic compounds at room temperature, two of them silicides and none an aluminide, the main method's differed from the measured ones by a median 59%, with one sign wrong, and 5 of 14 elements' signs were wrong too. For equal times the compounds' differed by 57%, with no sign wrong. With the phonons' own scattering they differed by 39%, with no sign wrong, in the 14 that gave a value. Most of the measurements are of films or were read off figures, and three doubtful ones were left out. Other studies of three of our worst misses, which we looked for only afterwards, differ from those used by up to tenfold and lie nearer to ours, so these figures may overstate our errors up to twofold.", "series": ["Crystals in I4/mmm with 2 Cu, 2 Si and 1 X in the primitive cell: Hall coefficients", "Crystals in I4/mmm with 2 Si, 1 Sr and 2 X in the primitive cell: Hall coefficients", "Crystals in I4/mmm with 2 Cu, 1 Sr and 2 X in the primitive cell: Hall coefficients"], "doubts": ["Some of these results are doubtful; see the notes after them."], "with_the_phonons'_scattering": "Its phonons weren't calculated, so its stability is unchecked too.", "Hall_coefficient_at_295_K_for_assumed_scattering_1e-10_m3_C": {"r²SCAN": {"equal_mean_free_paths": {"field along a": 0.586, "field along c": -0.163, "mean": 0.336}, "equal_relaxation_times": {"field along a": 0.722, "field along c": -0.056, "mean": 0.462}}, "PBEsol": {"equal_mean_free_paths": {"field along a": 0.64, "field along c": -0.215, "mean": 0.355}, "equal_relaxation_times": {"field along a": 0.83, "field along c": -0.054, "mean": 0.535}}, "LAK": {"equal_mean_free_paths": {"field along a": 0.577, "field along c": -0.141, "mean": 0.338}, "equal_relaxation_times": {"field along a": 0.67, "field along c": -0.113, "mean": 0.409}}, "HSE06": {"equal_mean_free_paths": {"field along a": 0.514, "field along c": -0.09, "mean": 0.313}, "equal_relaxation_times": {"field along a": 0.537, "field along c": -0.012, "mean": 0.354}}, "r²SCAN with spin–orbit coupling": {"equal_mean_free_paths": {"field along a": 0.592, "field along c": -0.167, "mean": 0.339}, "equal_relaxation_times": {"field along a": 0.735, "field along c": -0.061, "mean": 0.47}}}, "its_mean_for_equal_paths": {"sign": "All 5 methods with a value have it positive, though they share that assumption.", "range_across_methods_1e-10_m3_C": 0.042, "as_percent_of_their_mean_size": 12.0}, "from_that_mean": {"r²SCAN": {"sign": "as of holes", "Hall_density_1e22_per_cm3": 18.6, "Hall_density_per_atom": 3.2, "Hall_mobility_for_each_nm_of_path_cm2_V_s": 0.269}, "PBEsol": {"sign": "as of holes", "Hall_density_1e22_per_cm3": 17.6, "Hall_density_per_atom": 3.03, "Hall_mobility_for_each_nm_of_path_cm2_V_s": 0.285}, "LAK": {"sign": "as of holes", "Hall_density_1e22_per_cm3": 18.5, "Hall_density_per_atom": 3.19, "Hall_mobility_for_each_nm_of_path_cm2_V_s": 0.269}, "HSE06": {"sign": "as of holes", "Hall_density_1e22_per_cm3": 20.0, "Hall_density_per_atom": 3.44, "Hall_mobility_for_each_nm_of_path_cm2_V_s": 0.25}, "r²SCAN with spin–orbit coupling": {"sign": "as of holes", "Hall_density_1e22_per_cm3": 18.4, "Hall_density_per_atom": 3.18, "Hall_mobility_for_each_nm_of_path_cm2_V_s": 0.271}}, "by_band_in_r²SCAN_for_equal_paths": {"about": "The bands near the Fermi level, upwards in energy, but for those with next to no part. Two that a screw axis sticks together on a face of the zone count as one.", "bands": [{"percent_of_the_conductivity": 11.0, "part_of_the_mean_Hall_coefficient_1e-10_m3_C": 0.641}, {"percent_of_the_conductivity": 48.0, "part_of_the_mean_Hall_coefficient_1e-10_m3_C": 0.687}, {"percent_of_the_conductivity": 40.9, "part_of_the_mean_Hall_coefficient_1e-10_m3_C": -0.992}]}, "magnetoresistance": {"about": "The rise of the resistivity in a field, in % and to no finer than 0.001, for equal paths. It depends only on the field times the path. A mean is over fields and currents along x, y and z. These values have no lab check.", "transverse_mean": {"r²SCAN": {"100 T nm": 0.47, "1000 T nm": 19.0}, "PBEsol": {"100 T nm": 0.49, "1000 T nm": 19.0}, "LAK": {"100 T nm": 0.45, "1000 T nm": 19.0}, "HSE06": {"100 T nm": 0.46, "1000 T nm": 19.0}, "r²SCAN with spin–orbit coupling": {"100 T nm": 0.46, "1000 T nm": 19.0}}, "longitudinal_mean": {"r²SCAN": {"100 T nm": 0.18, "1000 T nm": 8.2}, "PBEsol": {"100 T nm": 0.18, "1000 T nm": 8.2}, "LAK": {"100 T nm": 0.18, "1000 T nm": 8.3}, "HSE06": {"100 T nm": 0.18, "1000 T nm": 8.4}, "r²SCAN with spin–orbit coupling": {"100 T nm": 0.17, "1000 T nm": 8.2}}, "in_r²SCAN_at_100_T_nm": {"field along x": {"current along x": 0.17, "current along y": 0.41, "current along z": 0.8}, "field along y": {"current along x": 0.41, "current along y": 0.17, "current along z": 0.8}, "field along z": {"current along x": 0.21, "current along y": 0.21, "current along z": 0.2}}}, "Fermi_surface": {"r²SCAN": {"rho_lambda_1e-16_ohm_m2": {"along a": 13.9, "along c": 10.3, "mean": 12.5}, "mean_speed_1e5_m_s": 8.64, "ballistic_conductance_1e15_S_m2": {"(001)": 0.664, "(100)": 0.568, "(110)": 0.552, "(101)": 0.586, "(111)": 0.563}}, "PBEsol": {"rho_lambda_1e-16_ohm_m2": {"along a": 14.1, "along c": 10.1, "mean": 12.5}, "mean_speed_1e5_m_s": 8.35, "ballistic_conductance_1e15_S_m2": {"(001)": 0.675, "(100)": 0.563, "(110)": 0.551, "(101)": 0.586, "(111)": 0.563}}, "LAK": {"rho_lambda_1e-16_ohm_m2": {"along a": 13.9, "along c": 10.5, "mean": 12.6}, "mean_speed_1e5_m_s": 8.55, "ballistic_conductance_1e15_S_m2": {"(001)": 0.653, "(100)": 0.568, "(110)": 0.551, "(101)": 0.586, "(111)": 0.563}}, "HSE06": {"rho_lambda_1e-16_ohm_m2": {"along a": 13.9, "along c": 10.3, "mean": 12.5}, "mean_speed_1e5_m_s": 9.87, "ballistic_conductance_1e15_S_m2": {"(001)": 0.665, "(100)": 0.568, "(110)": 0.552, "(101)": 0.587, "(111)": 0.564}}, "r²SCAN with spin–orbit coupling": {"rho_lambda_1e-16_ohm_m2": {"along a": 13.9, "along c": 10.4, "mean": 12.5}, "mean_speed_1e5_m_s": 8.63, "ballistic_conductance_1e15_S_m2": {"(001)": 0.663, "(100)": 0.567, "(110)": 0.552, "(101)": 0.586, "(111)": 0.563}}}, "at_0_K": {"Hall_coefficient_1e-10_m3_C": {"r²SCAN": {"equal_mean_free_paths": {"field along a": 0.54, "field along c": -0.168, "mean": 0.304}, "equal_relaxation_times": {"field along a": 0.705, "field along c": -0.056, "mean": 0.451}}}, "largest_change_of_a_component_with_finer_meshes_and_sheets_in_r²SCAN": {"equal_mean_free_paths": {"1e-10_m3_C": 0.001, "percent_of_the_largest_component": 0.1}, "equal_relaxation_times": {"1e-10_m3_C": 0.002, "percent_of_the_largest_component": 0.3}}}, "copper_calculated_likewise": {"Hall_coefficient_at_295_K_1e-10_m3_C": {"with_the_phonons'_scattering": {"r²SCAN": -0.399, "PBEsol": -0.389, "RPBE": -0.477}, "equal_mean_free_paths": {"r²SCAN": -0.357, "PBEsol": -0.358, "LAK": -0.35, "HSE06": -0.375}, "equal_relaxation_times": {"r²SCAN": -0.452, "PBEsol": -0.453, "LAK": -0.444, "HSE06": -0.472}}, "transverse_magnetoresistance_at_100_T_nm_percent": {"r²SCAN": 0.027, "PBEsol": 0.027, "LAK": 0.027, "HSE06": 0.028}}, "structure_in_r²SCAN": {"conventional_cell": {"lengths_A": [4.1745, 4.1745, 9.8923], "angles_deg": [90.0, 90.0, 90.0]}, "primitive_vectors_A": [[-2.0873, 2.0873, 4.9462], [2.0873, -2.0873, 4.9462], [2.0873, 2.0873, -4.9462]], "fractional_sites": [["Sr", 0.0, 0.0, 0.0], ["Cu", 0.75, 0.25, 0.5], ["Cu", 0.25, 0.75, 0.5], ["Si", 0.3755, 0.3755, 0.0], ["Si", 0.6245, 0.6245, 0.0]]}, "notes_on_the_results": {"doubts": ["In HSE06 the program warned of a possible lower state, with a gap or unpaired spins, though true metals can get that warning too. None was searched for.", "In r²SCAN its bands' parts of the mean Hall coefficient for equal paths nearly cancel, so unequal scattering could change even its sign."]}, "run_times": ["r²SCAN relaxation of the crystal, with a search for lower electronic states, in our DFT code (5 atoms): 254 s on 32 vCPUs (AMD EPYC).", "r²SCAN Fermi sheets at 295 K, with their orbits in a magnetic field, in our DFT code (5 atoms): 367 s on 16 vCPUs (AMD EPYC 9755).", "r²SCAN Fermi sheets at 0 K, with their orbits in a magnetic field, in our DFT code, 2 runs (5 atoms): 34 to 69 s each on 16 vCPUs (AMD EPYC, AMD EPYC 9755).", "PBEsol Fermi sheets at 295 K, with their orbits in a magnetic field, in our DFT code (5 atoms): 196 s on 16 vCPUs (AMD EPYC 9755).", "LAK Fermi sheets at 295 K, with their orbits in a magnetic field, in our DFT code (5 atoms): 107 s on 16 vCPUs (AMD EPYC 9755).", "HSE06 Fermi sheets at 295 K, with their orbits in a magnetic field, in our DFT code (5 atoms): 162 s on 16 vCPUs (AMD EPYC 9755).", "r²SCAN with spin–orbit coupling Fermi sheets at 295 K, with their orbits in a magnetic field, in our DFT code (5 atoms): 139 s on 16 vCPUs (AMD EPYC 9755)."]}